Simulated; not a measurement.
{"film": "Ir", "face": "Ir(111)", "precursor": "Ir(EtCp)(cod)", "co_reactants": ["H2"], "abbreviations": {"EtCpH": "1-ethylcyclopentadiene, C7H10", "EtCp": "ethylcyclopentadienyl, C7H9", "cod": "1,5-cyclooctadiene, C8H12"}, "about": "A calculated cycle of thermal atomic layer deposition (ALD), in growth on one face of the film itself, so it says nothing of nucleation on another material. Its values are calculated, and use a measurement only where they say so. The precursor and the process may never have been tried, and volatility wasn't calculated. * marks an adsorbed species, (g) a gas and (s) a solid. Formulas show which atoms are joined, and no multiple bonds.", "caveat": "In rev-vdW-DF2's tests of this slab with Cl, CO and an adatom, a finer k-mesh than the energies' moved an energy of adsorption by up to 0.02 eV (1.0%), a wider cell (where the site was the same) by 0.05 eV (2.3%), and more held layers by 0.06 eV (2.9%), where the percentages are of those energies' mean size.", "series": ["Thermal ALD on Ir(111) with H2, in which the metal's precursor changes", "Thermal ALD on Ir(111) from Ir(EtCp)(cod), in which the co-reactant changes", "Thermal ALD from Ir(EtCp)(cod) and H2, in which the film or its face changes"], "conditions": "Ir(EtCp)(cod) at 10 Pa for 2 s, then H2 at 100 Pa for 10 s, each followed by 5 s in vacuum.", "method": {"slab": "The slab was cut from the crystal at rev-vdW-DF2's lattice (a = 3.859 Å), and is 11.1 Å thick, with its lowest 67% of atoms held.", "dft": "Plane-wave PAW DFT in our DFT code. Each adsorbed fragment and each step was calculated alone on a slab about 11 to 14 Å wide. Learned potentials proposed poses and paths, and rev-vdW-DF2 gave the structures and the adsorbates' harmonic vibrations. r²SCAN+rVV10, optB88-vdW and RPBE are single points on those. optB88-vdW is close kin to rev-vdW-DF2, so their agreement shows little. RPBE has no dispersion, and can leave a molecule unbound on those structures, which acts as a false barrier to its landing, so its kinetics means little for bulky precursors.", "network": "The steps were listed by rule: the loss of each ligand, the scissions of small fragments, chosen transfers of H and of ligands, and the ways to volatile products. A step outside that list may be faster. A metal complex or silane that any of our cycles doses is taken only in the pose in which it lands, even where a step makes it on the face. Some have a form that is lower by 0.2 to about 2 eV, so such a step can be far too slow. A larger ligand breaks down only by the one or two routes that a rough search with the learned potential PET-MAD found easiest, and takes H in one order. That choice matters: for one Ru precursor, adding other cycles' carbon fragments cut the growth 7 to 600 times, and the precursor's own deposition thousands of times.", "rates": "Harmonic transition-state theory, on the adsorbates' own modes less a saddle's lowest, with those under 50 cm⁻¹ raised to that, and ideal gases with their full entropy. There's no tunnelling, and equivalent paths count once. Diffusion and a molecule's landing in its adsorbed state are assumed to have no barrier. An atom joins or leaves a solid, with no barrier, as a bare adatom. On a flat face a lone one usually lies well above the solid, so the last ligand may leave more easily at a real step or island. A metal atom can also do so with one of the face's O, as at a kink, and in a further run with one halogen. Either can give etching, which may or may not be real. Where DFT's layers of a compound film's own elements, or of Al or Zn, gather into islands, atoms also pass straight between those and the solids, which can speed etching as well as growth, though a step's values are a lone adatom's. Other atoms first have to leave theirs.", "simulation": "Our own mean-field rate equations, with 15 sites a nm² and nothing fitted to measurements, ran from the clean face for up to 100 cycles. Residues can go on building up for thousands, so even a growth that isn't marked as still changing may later fall, or stop. By-products never return, one with a metal, Si or B but no C or H leaves no faster than its vapour pressure in that functional allows (where it isn't also a reactant, and the calculated solids and 100 Pa of O2 can make it up; RPBE's is often many powers of ten above the others', and can give false etching), and the face keeps its structure. In a cycle, residues stay on top and block the face, and a solid that their chemical potentials favour is only noted. The precursor was also run by itself, on the steps that all its cycles on this face share, and once more with its metal's carbides, nitrides, oxides and phosphides free to grow and one atomic layer of the film within reach. Any carbon of its own can also become graphite, with no barrier, in a third such run, and in no other. In those three its own O, and its N except on a nitride, are crowded as its other fragments are. No other solid has a surface of its own, so the model can miss the growth of an oxide that ends a real window. The cycles ended sooner only where they repeated exactly, or were very slow to integrate. Any others are marked as still changing if their deposit varied by over 5% plus 0.005 atoms a nm² in the last 30, unless they swing. A swing's mean can depend on the time steps. Bare foreign adatoms that are under 1e-20 a site name no solid, unless the face also holds islands of them, or bare carbon chains.", "crowding": "A fragment's binding weakens as in DFT's layers of it, or of one with the same two or more atoms other than H, and steeply beyond the densest, which a small cell can make too sharp for a large ligand. Any other, and NH3, is raised by the layer's spreading pressure times its van der Waals footprint, and if it's volatile by at most its binding. Any attraction in DFT's layers is left out, unless single atoms gather into islands. A gas with a calculated vapour pressure counts as volatile above 1e-4 Pa, a sharp switch that can itself start or stop the growth. Only this cycle's own layers lend their curves, so another cycle on this face may crowd the same fragment differently. A molecule that may lie on top of the layer takes almost no room, so one that evaporates slowly can pile up past a layer. A metal complex's saddle is raised as its reactants are, and any other by the mean of its two sides. There are no hydrogen bonds between unlike species, so NH3 and H2O are hindered too much. In 5678 of our rev-vdW-DF2 calculations of a fragment or a saddle in a layer of another, made after this rule was chosen, the mean rise was 0.52 eV, and 0.80 eV by this rule, whose mean error was 0.50 eV (77% of the rises' mean size). 40% of those layers were of O, CO, Cl or F, and 75% on pure metals. A full layer can jam, since a step's products need their whole size in it, which can give a false lack of growth. Growth can be very sensitive to those sizes: making one residue 7% smaller cut one cycle's a hundredfold, and giving fragments that differ only in H their own sizes, in place of one, moved some onsets by over 200 K, in several functionals alike. The model also assumes that H crowds only H, that bare metal atoms crowd only each other, that a co-reactant's own O, N, halogen, Si, B, Al or Zn species crowd only each other (but for O beside a halide or oxide precursor), and that all the rest crowd each other. In DFT's layers those groups do crowd each other. The assumption stands in for a real layer's defects and for reactions on top of it, so the groups' amounts can add up to more than a real face holds. One further run has a single group. Where a layer was calculated in two cells, and its lone fragment binds more strongly in the wider one than in the narrower, that gain is left out, as is any smaller repulsion."}, "checks_against_measurements": ["This model missed our pass mark against published processes (70% of each outcome right, and temperatures within 50 K, better than guessing their median and 75% in order). So did an earlier version, whose cases guided its changes. It ran at its own doses, on flat faces, and is fitted to no case, but wasn't built blind to any. Growth counted, self-limited or not, at any temperature that the paper tried, unless one foreign solid stayed favoured. The figures are rev-vdW-DF2's. Its new cases are too few for a pass. Of 6 processes that grew the metal, it grew it in 3, but all of those are just old cases with one more dose. In 6 that grew an oxide or a nitride, it grew no metal, but nothing else either. For 7 precursors, its temperatures of decomposition were a mean 219 K from the published ones (42% of the absolute temperature; +162 K with its sign), or 120 K (23%; +40 K) if their carbon can become graphite, against 85 K for guessing their median. Many of the published ones are only upper bounds, and one is disputed. On the old cases, which are no test of the changes, it grew the metal in 19 of the 24 that did (RPBE in 4, and rev-vdW-DF2 in 2 if every adsorbate crowds every other), and wrongly in 3 of the 11 that didn't. It was off by 78 K (16%; +58 K) in 18 lowest reported temperatures of growth, against 47 K for guessing, and by 267 K (50%; +255 K) in 8 of decomposition, or 126 K (24%; +37 K) with graphite, against 86 K. Temperatures outside 50 to 650 °C count as those ends, and without graphite 9 of the 15 precursors didn't decompose below 650 °C. Most of the processes that grew the metal burn the ligands of Ru, Rh or Ir, and none confirms the model's growth from a chloride, or of a silicide or an aluminide.", "Against the tabulated enthalpies of 26 whole reactions of 12 precursors (halides, carbonyls and RuO₄), for each molecule of precursor, the mean absolute error was 1.57 eV (47% of the mean size) in rev-vdW-DF2, 1.59 (47%) in r²SCAN+rVV10, 1.94 (57%) in optB88-vdW and 1.76 (52%) in RPBE. Every one was too far uphill in every method, so the methods' spread doesn't show this error. VASP repeated three of them in all but RPBE, and was a further 0.05 to 0.36 eV uphill (2% to 13% of the error). In rev-vdW-DF2, 93 differences between them of over 0.3 eV (5.1 on average) were 15% off, and 95% had the right sign. So rev-vdW-DF2 missed our pass mark (0.5 eV and 15%). For 3 that burn two precursors' ligands, the mean absolute error was 5.53 eV (8.9% of the mean size) in rev-vdW-DF2, 4.46 (7.1%) in r²SCAN+rVV10, 5.67 (9.1%) in optB88-vdW and 4.88 (7.8%) in RPBE. So rev-vdW-DF2 missed our pass mark (the same).", "Against 15 barriers of small molecules on Ru, Rh, Ir and NiAl, derived from measurements (three are those of functionals that match molecular beams, one of them RPBE), the mean absolute error was 0.41 eV (46% of the mean size) in rev-vdW-DF2, 0.50 (55%) in r²SCAN+rVV10, 0.35 (39%) in optB88-vdW and 0.16 (18%) in RPBE. On average rev-vdW-DF2 put the 7 from the gas 0.56 eV (77%) too low, the 5 splittings on the surface 0.29 eV (31%) too low and the 3 recombinations 0.28 eV (22%) too high. In rev-vdW-DF2, 29 differences between them of over 0.2 eV (0.87 on average) were 58% off, and 86% had the right sign. So rev-vdW-DF2 missed our pass mark (0.2 eV and 25%, with differences under 50% off and 85% right in sign). RPBE met it. Trends between faces are barely tested. No measured case had a halogen, a precursor or a large ligand, or was on Mo or a silicide.", "Against 9 binding energies of H, O and small molecules on Ru, Rh and Ir, derived from measurements, the mean absolute error was 0.33 eV (29% of the mean size) in rev-vdW-DF2, 0.49 (43%) in r²SCAN+rVV10, 0.33 (29%) in optB88-vdW and 0.29 (25%) in RPBE. In rev-vdW-DF2, all of them were too strong. RPBE's error is mostly that of NH₃ and two alkanes, which it binds too weakly or not at all. In rev-vdW-DF2, 7 differences between them of over 0.2 eV (0.61 on average) were 25% off, and 100% had the right sign. So rev-vdW-DF2 missed our pass mark (0.2 eV and 25%, with differences under 50% off and 85% right in sign). Trends between faces are barely tested. No measured case had a halogen, a precursor or a large ligand, or was on Mo or a compound."], "this_network": {"fragments": 72, "steps": {"with a saddle": 84, "with no saddle on their lowest proposed path": 2, "with an estimated top": 4}, "layers": 8}, "how_steps_are_given": "Each functional's list is the reaction energy and the barrier (electronic, in eV), and log10 of the rate constant per second at 200, 300 and 400 °C. All are for the bare face, and count from reactants that lie apart, so crowding changes them. A rate is the constant times each reactant's coverage, and a landing's is for one site at its dose's pressure. The bonds and the prefactor are rev-vdW-DF2's, and the prefactor goes with the electronic barrier at 300 °C. The lists of fastest steps rank only scissions, chosen transfers and desorption, and not additions or most other reverse steps, which may be faster.", "cycle": {"simulation": "rev-vdW-DF2's at 375 °C", "outcome": "self-limited growth, with solid C favoured", "its last cycle's balance for each Ir atom, to two figures, without traces but with side reactions, which an endless supply of gas can make huge": "Ir(EtCp)(cod)(g) + 16 H2(g) → Ir(s) + 1.7 C2H4(g) + 12 CH4(g)", "route": "One closed route along that cycle's net flows, for one unit of Ir. Others run beside it, so its net reaction needn't be the balance.", "net": {"reaction": "Ir(EtCp)(cod)(g) + 39/2 H2(g) → Ir(s) + 15 CH4(g)", "electronic energy, and free energy at 200, 300 and 400 °C with each gas at 1 bar, in eV": {"rev-vdW-DF2": [-15.39, -10.68, -10.27, -9.79], "r²SCAN+rVV10": [-17.28, -12.56, -12.15, -11.68], "optB88-vdW": [-15.37, -10.66, -10.25, -9.77], "RPBE": [-17.68, -12.97, -12.56, -12.08]}, "agreement": "The functionals agree on the sign at 300 °C, where they differ by up to 2.31 eV, or 20% of its mean size.", "by_other_methods": {"about": "Enthalpy at 298 K, partly from measurement. The gases and the solid's free atoms are in each method, in Gaussians, with rev-vdW-DF2's vibrations. The atoms condense by their elements' measured enthalpies of sublimation (CRC Handbook, 2000), and a compound forms from its elements in rev-vdW-DF2. It has no spin–orbit coupling, whose lowering of a heavy atom would put deposition further downhill. No rate or simulation uses it. Against the tabulated enthalpies of 12 reductions of gaseous halides and oxides by H₂, the mean absolute error was 0.46 eV (20% of the mean size) in ωB97M-V, 0.55 (23%) in ωB97M(2) and 0.35 (15%) in CCSD(T). So ωB97M-V missed our pass mark (0.5 eV and 15%). On the 26 reactions by which the slabs' methods were checked, the mean absolute error was 0.72 eV (21% of the mean size) in ωB97M-V, 0.85 (25%) in ωB97M(2) and 0.32 (9.4%) in CCSD(T). On the 3 that burn ligands, the mean absolute error was 1.68 eV (2.7% of the mean size) in ωB97M-V, 1.68 (2.7%) in ωB97M(2) and 0.32 (2.1%) in CCSD(T) (on the 1 that gave a value). No scored case had Rh or Ir.", "enthalpy_at_25_°C_eV": {"CCSD(T)": -13.17, "ωB97M-V": -13.89, "ωB97M(2)": -13.01}}}, "doses": [{"dose": "Ir(EtCp)(cod)", "sum": "Ir(EtCp)(cod)(g) → Ir(s) + CCHCHC(C)CHC* + 2 CCHCHC* + 7 H2(g)", "steps": [{"step": "Ir(EtCp)(cod)(g) → Ir(EtCp)(cod)*", "rev-vdW-DF2": [-1.34, 0.0, 3.6, 3.6, 3.5], "r²SCAN+rVV10": [-1.66, 0.0, 3.6, 3.6, 3.5], "optB88-vdW": [-1.46, 0.0, 3.6, 3.6, 3.5], "RPBE": [0.24, 0.24, -4.7, -4.1, -3.6]}, {"step": "Ir(EtCp)(cod)* → Ir(cyclo[CCH2CH2CHCHCH2CH2CH])(EtCp)* + H*", "rev-vdW-DF2": [-2.6, 0.51, 9.6, 10.2, 10.7], "r²SCAN+rVV10": [-3.0, 0.4, 10.8, 11.1, 11.4], "optB88-vdW": [-2.39, 0.58, 8.9, 9.6, 10.2], "RPBE": [-0.9, 1.08, 3.6, 5.2, 6.4], "bonds_at_the_saddle": "C–H 1.68 Å", "log10_prefactor": 14.7}, {"step": "Ir(cyclo[CCH2CH2CHCHCH2CH2CH])(EtCp)* → Ir(EtCp)* + cyclo[CCH2CH2CHCHCH2CH2CH]*", "note": "Its lowest proposed path had no saddle. Any further barrier is the height of a pose on that path over the lowest one.", "rev-vdW-DF2": [0.03, 1.37, 0.2, 2.8, 4.6], "r²SCAN+rVV10": [0.0, 1.45, -0.6, 2.0, 4.0], "optB88-vdW": [0.03, 1.33, 0.7, 3.1, 4.9], "RPBE": [-0.43, 1.27, 1.3, 3.6, 5.3], "log10_prefactor": 14.8}, {"step": "cyclo[CCH2CH2CHCHCH2CH2CH]* → cyclo[CCH2CH2CHCCH2CH2CH]* + H*", "rev-vdW-DF2": [-0.47, 0.14, 12.6, 12.7, 12.7], "r²SCAN+rVV10": [-0.57, 0.07, 13.0, 13.1, 13.1], "optB88-vdW": [-0.37, 0.25, 11.4, 11.7, 11.8], "RPBE": [-0.28, 0.3, 10.9, 11.2, 11.5], "bonds_at_the_saddle": "C–H 1.40 Å", "log10_prefactor": 13.9}, {"step": "cyclo[CCH2CH2CHCCH2CH2CH]* → cyclo[CCH2CH2CHCCHCH2CH]* + H*", "rev-vdW-DF2": [-0.38, 0.32, 10.5, 11.0, 11.3], "r²SCAN+rVV10": [-0.43, 0.3, 10.7, 11.1, 11.4], "optB88-vdW": [-0.33, 0.41, 9.6, 10.2, 10.7], "RPBE": [-0.3, 0.4, 9.7, 10.3, 10.7], "bonds_at_the_saddle": "C–H 1.51 Å", "log10_prefactor": 13.8}, {"step": "cyclo[CCH2CH2CHCCHCH2CH]* → cyclo[CCCH2CH2CCHCH2CH]* + H*", "rev-vdW-DF2": [-0.29, 0.32, 10.6, 11.1, 11.4], "r²SCAN+rVV10": [-0.42, 0.21, 11.7, 12.0, 12.2], "optB88-vdW": [-0.24, 0.41, 9.7, 10.3, 10.8], "RPBE": [-0.27, 0.36, 10.2, 10.8, 11.2], "bonds_at_the_saddle": "C–H 1.46 Å", "log10_prefactor": 13.9}, {"step": "Ir(EtCp)* → Ir(cyclo[C(CHCH3)CHCHCHCH])* + H*", "rev-vdW-DF2": [0.16, 0.78, 5.8, 7.0, 7.9], "r²SCAN+rVV10": [0.04, 0.83, 5.3, 6.6, 7.5], "optB88-vdW": [0.23, 0.81, 5.5, 6.8, 7.7], "RPBE": [0.61, 0.95, 4.0, 5.5, 6.6], "bonds_at_the_saddle": "C–H 1.87 Å", "log10_prefactor": 13.9}, {"step": "cyclo[CCCH2CH2CCHCH2CH]* → cyclo[CCCH2CH2CCCH2CH]* + H*", "rev-vdW-DF2": [-0.07, 0.69, 6.9, 8.0, 8.8], "r²SCAN+rVV10": [-0.18, 0.62, 7.6, 8.6, 9.3], "optB88-vdW": [-0.02, 0.77, 6.0, 7.3, 8.2], "RPBE": [-0.04, 0.74, 6.3, 7.5, 8.4], "bonds_at_the_saddle": "C–H 1.39 Å", "log10_prefactor": 14.0}, {"step": "Ir(cyclo[C(CHCH3)CHCHCHCH])* → Ir* + cyclo[C(CHCH3)CHCHCHCH]*", "rev-vdW-DF2": [-0.03, 0.7, 2.7, 4.2], "r²SCAN+rVV10": [-0.05, 1.29, -0.6, 1.7, 3.3], "optB88-vdW": [0.04, 0.7, 2.7, 4.2], "RPBE": [0.49, 1.71, -5.0, -2.0, 0.2], "bonds_at_the_saddle": "Ir–C 2.68 Å", "log10_prefactor": 13.0}, {"step": "cyclo[CCCH2CH2CCCH2CH]* → CCH2CH2CCCH2CHC*", "rev-vdW-DF2": [-0.8, 1.03, 2.8, 4.6, 5.9], "r²SCAN+rVV10": [-0.93, 1.01, 2.9, 4.7, 6.0], "optB88-vdW": [-0.78, 1.07, 2.3, 4.3, 5.6], "RPBE": [-0.93, 1.03, 2.8, 4.6, 5.9], "bonds_at_the_saddle": "C–C 1.93 Å", "log10_prefactor": 13.6}, {"step": "CCH2CH2CCCH2CHC* → CCH2CH2CCCHCHC* + H*", "rev-vdW-DF2": [0.07, 1.09, 3.6, 5.4, 6.6], "r²SCAN+rVV10": [0.11, 1.2, 2.4, 4.3, 5.7], "optB88-vdW": [0.02, 1.11, 3.4, 5.1, 6.4], "RPBE": [0.02, 1.12, 3.2, 5.0, 6.3], "bonds_at_the_saddle": "C–H 1.46 Å", "log10_prefactor": 14.9}, {"step": "cyclo[C(CHCH3)CHCHCHCH]* → cyclo[C(CHCH2)CHCHCHCH]* + H*", "rev-vdW-DF2": [-0.11, 0.69, 6.5, 7.6, 8.4], "r²SCAN+rVV10": [-0.17, 0.67, 6.8, 7.9, 8.6], "optB88-vdW": [-0.03, 0.81, 5.4, 6.7, 7.6], "RPBE": [0.09, 0.87, 4.6, 6.1, 7.1], "bonds_at_the_saddle": "C–H 1.48 Å", "log10_prefactor": 13.7}, {"step": "cyclo[C(CHCH2)CHCHCHCH]* → cyclo[C(CHCH)CHCHCHCH]* + H*", "rev-vdW-DF2": [0.07, 0.71, 6.8, 8.0, 8.8], "r²SCAN+rVV10": [-0.05, 0.63, 7.7, 8.7, 9.4], "optB88-vdW": [0.15, 0.82, 5.6, 7.0, 7.9], "RPBE": [0.12, 0.77, 6.1, 7.4, 8.3], "bonds_at_the_saddle": "C–H 1.47 Å", "log10_prefactor": 14.2}, {"step": "CCH2CH2CCCHCHC* → CCH2CH2C* + CCHCHC*", "rev-vdW-DF2": [-0.35, 1.54, -2.4, 0.3, 2.3], "r²SCAN+rVV10": [-0.51, 1.61, -3.2, -0.3, 1.7], "optB88-vdW": [-0.17, 1.6, -3.1, -0.3, 1.8], "RPBE": [-0.23, 1.59, -3.0, -0.1, 1.9], "bonds_at_the_saddle": "C–C 1.94 Å", "log10_prefactor": 13.9}, {"step": "cyclo[C(CHCH)CHCHCHCH]* → cyclo[C(CHC)CHCHCHCH]* + H*", "rev-vdW-DF2": [0.06, 0.56, 8.6, 9.4, 10.0], "r²SCAN+rVV10": [0.03, 0.53, 8.9, 9.7, 10.3], "optB88-vdW": [0.1, 0.62, 8.0, 8.9, 9.6], "RPBE": [0.09, 0.58, 8.3, 9.2, 9.8], "bonds_at_the_saddle": "C–H 1.54 Å", "log10_prefactor": 14.3}, {"step": "cyclo[C(CHC)CHCHCHCH]* → cyclo[C(CHC)CCHCHCH]* + H*", "rev-vdW-DF2": [0.53, 1.11, 2.8, 4.6, 5.9], "r²SCAN+rVV10": [0.48, 1.11, 2.7, 4.6, 5.9], "optB88-vdW": [0.61, 1.22, 1.5, 3.6, 5.0], "RPBE": [0.58, 1.19, 1.9, 3.9, 5.3], "bonds_at_the_saddle": "C–H 1.56 Å", "log10_prefactor": 14.3}, {"step": "cyclo[C(CHC)CCHCHCH]* → cyclo[C(CHC)CCCHCH]* + H*", "rev-vdW-DF2": [0.47, 1.09, 3.6, 5.5, 6.9], "r²SCAN+rVV10": [0.55, 1.16, 3.0, 5.0, 6.4], "optB88-vdW": [0.32, 1.01, 4.5, 6.3, 7.5], "RPBE": [0.08, 0.84, 6.3, 7.8, 8.8], "bonds_at_the_saddle": "C–H 1.49 Å", "log10_prefactor": 15.2}, {"step": "cyclo[C(CHC)CCCHCH]* → CCHCHC(C)CHC*", "note": "Its top is the highest of several saddles.", "rev-vdW-DF2": [-0.96, 0.18, 11.5, 11.8, 12.0], "r²SCAN+rVV10": [-1.16, 0.16, 11.7, 11.9, 12.1], "optB88-vdW": [-0.8, 0.26, 10.6, 11.0, 11.3], "RPBE": [-0.69, 0.26, 10.6, 11.0, 11.3], "bonds_at_the_saddle": "C–C 1.81 Å", "log10_prefactor": 13.3}, {"step": "CCH2CH2C* → CCH2CHC* + H*", "rev-vdW-DF2": [0.28, 0.99, 3.7, 5.4, 6.5], "r²SCAN+rVV10": [0.16, 0.93, 4.4, 5.9, 6.9], "optB88-vdW": [0.35, 1.08, 2.8, 4.6, 5.9], "RPBE": [0.43, 1.15, 2.1, 4.0, 5.3], "bonds_at_the_saddle": "C–H 1.63 Å", "log10_prefactor": 14.1}, {"step": "CCH2CHC* → CCHCHC* + H*", "rev-vdW-DF2": [-0.14, 0.8, 5.8, 7.1, 8.0], "r²SCAN+rVV10": [-0.23, 0.75, 6.4, 7.6, 8.4], "optB88-vdW": [-0.08, 0.9, 4.8, 6.2, 7.3], "RPBE": [-0.02, 0.93, 4.5, 6.0, 7.0], "bonds_at_the_saddle": "C–H 1.47 Å", "log10_prefactor": 14.1}, {"step": "2 H* → H2*", "times": "7", "rev-vdW-DF2": [0.96, 1.01, 4.0, 6.0, 7.3], "r²SCAN+rVV10": [1.18, 1.19, 2.2, 4.4, 6.0], "optB88-vdW": [0.88, 0.95, 4.7, 6.5, 7.8], "RPBE": [0.77, 0.93, 4.9, 6.7, 7.9], "bonds_at_the_saddle": "H–H 0.76 Å", "log10_prefactor": 14.9}, {"step": "H2* → H2(g)", "times": "7", "rev-vdW-DF2": [0.05, 0.05, 11.1, 11.0, 11.0], "r²SCAN+rVV10": [0.06, 0.06, 11.0, 10.9, 10.9], "optB88-vdW": [0.06, 0.06, 11.0, 10.9, 10.9], "RPBE": [-0.02, 0.0, 11.8, 11.6, 11.5], "log10_prefactor": 11.4}, {"step": "Ir* → Ir(s)", "reaction_energy_eV": {"rev-vdW-DF2": -1.83, "r²SCAN+rVV10": -1.93, "optB88-vdW": -1.73, "RPBE": -1.72}}]}, {"dose": "H2", "sum": "CCHCHC(C)CHC* + 2 CCHCHC* + 53/2 H2(g) → 15 CH4(g)", "steps": [{"step": "CCHCHC(C)CHC* → CCHCHCCHC* + C*", "rev-vdW-DF2": [0.07, 1.46, -2.2, 0.4, 2.3], "r²SCAN+rVV10": [-0.01, 1.42, -1.8, 0.8, 2.6], "optB88-vdW": [0.04, 1.51, -2.7, 0.1, 2.0], "RPBE": [0.05, 1.61, -3.8, -0.9, 1.2], "bonds_at_the_saddle": "C–C 2.71 Å", "log10_prefactor": 13.3}, {"step": "CCHCHCCHC* → CHCCHCHC* + C*", "rev-vdW-DF2": [0.17, 1.29, -0.2, 2.1, 3.8], "r²SCAN+rVV10": [0.1, 1.31, -0.5, 1.9, 3.6], "optB88-vdW": [0.2, 1.27, -0.1, 2.2, 3.9], "RPBE": [0.21, 1.31, -0.4, 1.9, 3.6], "bonds_at_the_saddle": "C–C 2.23 Å", "log10_prefactor": 13.4}, {"step": "CHCCHCHC* → CCHCHC* + CH*", "note": "Its lowest proposed path had no saddle. Any further barrier is the height of a pose on that path over the lowest one.", "rev-vdW-DF2": [-0.46, 3.3, 4.9, 6.1], "r²SCAN+rVV10": [-0.66, 0.95, 3.2, 4.9, 6.1], "optB88-vdW": [-0.28, 0.99, 2.8, 4.5, 5.8], "RPBE": [-0.27, 0.98, 2.9, 4.6, 5.8], "log10_prefactor": 13.2}, {"step": "CCHCHC* → CHCHC* + C*", "times": "3", "rev-vdW-DF2": [0.53, 1.65, -3.9, -0.9, 1.2], "r²SCAN+rVV10": [0.42, 1.69, -4.3, -1.3, 0.9], "optB88-vdW": [0.54, 1.65, -4.0, -0.9, 1.2], "RPBE": [0.57, 1.69, -4.3, -1.2, 0.9], "bonds_at_the_saddle": "C–C 2.13 Å", "log10_prefactor": 13.6}, {"step": "CHCHC* → CHC* + CH*", "times": "3", "rev-vdW-DF2": [0.0, 1.27, 0.6, 2.9, 4.5], "r²SCAN+rVV10": [-0.08, 1.32, 0.2, 2.5, 4.1], "optB88-vdW": [0.05, 1.3, 0.4, 2.7, 4.3], "RPBE": [0.01, 1.29, 0.5, 2.8, 4.4], "bonds_at_the_saddle": "C–C 2.00 Å", "log10_prefactor": 14.1}, {"step": "H2(g) → H2*", "times": "53/2", "rev-vdW-DF2": [-0.05, 0.0, 5.8, 5.7, 5.7], "r²SCAN+rVV10": [-0.06, 0.0, 5.8, 5.7, 5.7], "optB88-vdW": [-0.06, 0.0, 5.8, 5.7, 5.7], "RPBE": [0.02, 0.02, 5.8, 5.7, 5.7]}, {"step": "H2* → 2 H*", "times": "53/2", "rev-vdW-DF2": [-0.96, 0.06, 10.7, 10.8, 10.9], "r²SCAN+rVV10": [-1.18, 0.0, 11.3, 11.3, 11.3], "optB88-vdW": [-0.88, 0.07, 10.6, 10.7, 10.8], "RPBE": [-0.77, 0.16, 9.6, 9.9, 10.1], "bonds_at_the_saddle": "H–H 0.76 Å", "log10_prefactor": 11.3}, {"step": "CHC* + H* → C2H2*", "times": "3", "rev-vdW-DF2": [-0.56, 0.78, 5.0, 6.4, 7.4], "r²SCAN+rVV10": [-0.46, 0.82, 4.5, 6.0, 7.1], "optB88-vdW": [-0.61, 0.83, 4.4, 5.9, 7.0], "RPBE": [-0.61, 0.81, 4.7, 6.1, 7.1], "bonds_at_the_saddle": "C–H 1.48 Å", "log10_prefactor": 13.2}, {"step": "C2H2* → 2 CH*", "times": "3", "rev-vdW-DF2": [-0.63, 0.63, 6.7, 7.7, 8.5], "r²SCAN+rVV10": [-0.71, 0.61, 6.9, 7.9, 8.7], "optB88-vdW": [-0.56, 0.67, 6.2, 7.4, 8.2], "RPBE": [-0.58, 0.66, 6.4, 7.5, 8.3], "bonds_at_the_saddle": "C–C 2.33 Å", "log10_prefactor": 13.3}, {"step": "C* + H* → CH*", "times": "5", "rev-vdW-DF2": [-0.47, 0.63, 6.5, 7.6, 8.4], "r²SCAN+rVV10": [-0.37, 0.68, 6.0, 7.2, 8.1], "optB88-vdW": [-0.5, 0.66, 6.2, 7.3, 8.2], "RPBE": [-0.54, 0.62, 6.6, 7.7, 8.5], "bonds_at_the_saddle": "C–H 1.53 Å", "log10_prefactor": 13.2}, {"step": "CH* + H* → CH2*", "times": "15", "rev-vdW-DF2": [0.74, 0.82, 3.5, 5.1, 6.3], "r²SCAN+rVV10": [0.85, 0.91, 2.5, 4.3, 5.6], "optB88-vdW": [0.67, 0.78, 3.9, 5.5, 6.5], "RPBE": [0.67, 0.77, 4.0, 5.5, 6.6], "bonds_at_the_saddle": "C–H 1.13 Å", "log10_prefactor": 12.3}, {"step": "CH2* + H* → CH3*", "times": "15", "rev-vdW-DF2": [0.09, 0.4, 8.4, 9.2, 9.7], "r²SCAN+rVV10": [0.17, 0.41, 8.4, 9.1, 9.7], "optB88-vdW": [0.0, 0.43, 8.1, 8.9, 9.5], "RPBE": [-0.06, 0.39, 8.6, 9.3, 9.8], "bonds_at_the_saddle": "C–H 1.51 Å", "log10_prefactor": 12.7}, {"step": "CH3* + H* → CH4*", "times": "15", "rev-vdW-DF2": [0.13, 0.71, 5.5, 6.8, 7.7], "r²SCAN+rVV10": [0.25, 0.75, 5.1, 6.5, 7.4], "optB88-vdW": [0.08, 0.77, 4.9, 6.3, 7.3], "RPBE": [-0.22, 0.69, 5.7, 7.0, 7.9], "bonds_at_the_saddle": "C–H 1.51 Å", "log10_prefactor": 13.0}, {"step": "CH4* → CH4(g)", "times": "15", "rev-vdW-DF2": [0.14, 0.14, 11.4, 11.5, 11.5], "r²SCAN+rVV10": [0.19, 0.19, 10.9, 11.0, 11.1], "optB88-vdW": [0.18, 0.18, 11.0, 11.1, 11.2], "RPBE": [-0.09, 0.0, 13.0, 13.1, 13.1], "log10_prefactor": 12.7}]}]}, "competing_reactions": {"fastest_steps_of_each_reactant_and_ligand": {"Ir(EtCp)(cod)*": [{"step": "Ir(EtCp)(cod)* → Ir(cyclo[CCH2CH2CHCHCH2CH2CH])(EtCp)* + H*", "values": "as above"}, {"step": "Ir(EtCp)(cod)* → Ir(cyclo[C(CHCH3)CHCHCHCH])(cod)* + H*", "rev-vdW-DF2": [-2.92, 0.54, 8.8, 9.5, 9.9], "r²SCAN+rVV10": [-3.35, 0.43, 10.0, 10.4, 10.8], "optB88-vdW": [-2.7, 0.67, 7.4, 8.3, 9.0], "RPBE": [-1.21, 1.11, 2.7, 4.4, 5.7], "bonds_at_the_saddle": "C–H 1.53 Å", "log10_prefactor": 14.2}, {"step": "Ir(EtCp)(cod)* → Ir(EtCp)(cod)(g)", "rev-vdW-DF2": [1.34, 1.34, 4.5, 6.8, 8.4], "r²SCAN+rVV10": [1.66, 1.66, 1.1, 4.0, 6.0], "optB88-vdW": [1.46, 1.46, 3.2, 5.7, 7.5], "RPBE": [-0.24, 0.0, 13.0, 13.1, 13.1], "log10_prefactor": 18.6}], "H2*": [{"step": "H2* → H2(g)", "values": "as above"}, {"step": "H2* → 2 H*", "values": "as above"}], "(EtCp)*": [{"step": "(EtCp)* → cyclo[C(CHCH3)CHCHCHCH]* + H*", "rev-vdW-DF2": [-0.56, 0.42, 9.7, 10.3, 10.8], "r²SCAN+rVV10": [-0.69, 0.35, 10.5, 10.9, 11.3], "optB88-vdW": [-0.5, 0.51, 8.7, 9.5, 10.0], "RPBE": [-0.36, 0.56, 8.2, 9.0, 9.7], "bonds_at_the_saddle": "C–H 1.39 Å", "log10_prefactor": 14.0}], "cod*": [{"step": "cod* → cyclo[CCH2CH2CHCHCH2CH2CH]* + H*", "rev-vdW-DF2": [-0.43, 0.13, 12.6, 12.6, 12.6], "r²SCAN+rVV10": [-0.46, 0.09, 13.0, 12.9, 12.9], "optB88-vdW": [-0.35, 0.25, 11.3, 11.5, 11.7], "RPBE": [-0.35, 0.22, 11.5, 11.8, 11.9], "bonds_at_the_saddle": "C–H 1.46 Å", "log10_prefactor": 13.7}, {"step": "cod* → cod(g)", "rev-vdW-DF2": [2.07, 2.07, -2.9, 0.9, 3.6], "r²SCAN+rVV10": [2.54, 2.54, -7.9, -3.2, 0.1], "optB88-vdW": [1.95, 1.95, -1.6, 2.0, 4.5], "RPBE": [-0.05, 0.0, 13.0, 13.1, 13.1], "log10_prefactor": 19.2}]}, "the_precursor_alone": {"about": "One dose and purge of the precursor on the clean face at 400 °C, in rev-vdW-DF2's simulation.", "gases_given_off_less_taken_up_per_nm2": {"H2(g)": 8.6, "Ir(EtCp)(cod)(g)": -1.3}, "left_on_each_nm2": {"CCHCHC*": 2.1, "CCHCHCCHC*": 1.3, "CCHCHC(C)CHC*": 0.38}, "one_of_its_routes": "Ir(EtCp)(cod)(g) → Ir(s) + CCHCHC(C)CHC* + 2 CCHCHC* + 7 H2(g)", "steps": [{"step": "Ir(EtCp)(cod)(g) → Ir(EtCp)(cod)*", "values": "as above"}, {"step": "Ir(EtCp)(cod)* → Ir(cyclo[CCH2CH2CHCHCH2CH2CH])(EtCp)* + H*", "values": "as above"}, {"step": "Ir(cyclo[CCH2CH2CHCHCH2CH2CH])(EtCp)* → Ir(EtCp)* + cyclo[CCH2CH2CHCHCH2CH2CH]*", "values": "as above"}, {"step": "cyclo[CCH2CH2CHCHCH2CH2CH]* → cyclo[CCH2CH2CHCCH2CH2CH]* + H*", "values": "as above"}, {"step": "cyclo[CCH2CH2CHCCH2CH2CH]* → cyclo[CCH2CH2CHCCHCH2CH]* + H*", "values": "as above"}, {"step": "cyclo[CCH2CH2CHCCHCH2CH]* → cyclo[CCCH2CH2CCHCH2CH]* + H*", "values": "as above"}, {"step": "Ir(EtCp)* → Ir(cyclo[C(CHCH3)CHCHCHCH])* + H*", "values": "as above"}, {"step": "cyclo[CCCH2CH2CCHCH2CH]* → cyclo[CCCH2CH2CCCH2CH]* + H*", "values": "as above"}, {"step": "Ir(cyclo[C(CHCH3)CHCHCHCH])* → Ir* + cyclo[C(CHCH3)CHCHCHCH]*", "values": "as above"}, {"step": "cyclo[CCCH2CH2CCCH2CH]* → CCH2CH2CCCH2CHC*", "values": "as above"}, {"step": "CCH2CH2CCCH2CHC* → CCH2CH2CCCHCHC* + H*", "values": "as above"}, {"step": "cyclo[C(CHCH3)CHCHCHCH]* → cyclo[C(CHCH2)CHCHCHCH]* + H*", "values": "as above"}, {"step": "cyclo[C(CHCH2)CHCHCHCH]* → cyclo[C(CHCH)CHCHCHCH]* + H*", "values": "as above"}, {"step": "CCH2CH2CCCHCHC* → CCH2CH2C* + CCHCHC*", "values": "as above"}, {"step": "cyclo[C(CHCH)CHCHCHCH]* → cyclo[C(CHC)CHCHCHCH]* + H*", "values": "as above"}, {"step": "cyclo[C(CHC)CHCHCHCH]* → cyclo[C(CHC)CCHCHCH]* + H*", "values": "as above"}, {"step": "cyclo[C(CHC)CCHCHCH]* → cyclo[C(CHC)CCCHCH]* + H*", "values": "as above"}, {"step": "cyclo[C(CHC)CCCHCH]* → CCHCHC(C)CHC*", "values": "as above"}, {"step": "CCH2CH2C* → CCH2CHC* + H*", "values": "as above"}, {"step": "CCH2CHC* → CCHCHC* + H*", "values": "as above"}, {"step": "2 H* → H2*", "times": "7", "values": "as above"}, {"step": "H2* → H2(g)", "times": "7", "values": "as above"}, {"step": "Ir* → Ir(s)", "values": "as above"}]}, "by_thermodynamics": {"about": "Each reactant's most favourable overall reaction by itself or with the film, whatever its rate, among the calculated solids and this network's gases, by rev-vdW-DF2's free energy at 300 °C.", "Ir(EtCp)(cod)": {"reaction": "Ir(EtCp)(cod)(g) → Ir(s) + 39/4 C(s) + 21/4 CH4(g)", "electronic energy, and free energy at 200, 300 and 400 °C with each gas at 1 bar, in eV": {"rev-vdW-DF2": [-5.79, -8.85, -9.42, -9.96], "r²SCAN+rVV10": [-5.97, -9.03, -9.59, -10.14], "optB88-vdW": [-5.98, -9.04, -9.61, -10.15], "RPBE": [-5.19, -8.25, -8.82, -9.37]}, "agreement": "The functionals agree on the sign at 300 °C, where they differ by up to 0.79 eV, or 8% of its mean size."}, "H2": "none"}, "decomposition_in_the_gas": {"method": "Single points in Gaussian bases in our DFT code, on PBE0-D3(BJ) structures, for the single steps that a search with the learned potential OrbMol-v2 found likeliest. Saddles have transition-state theory's rates, and bonds that break without one a ceiling, from rejoining at every collision. The rates are for 10 Pa of the vapour in 100 Pa of N2, and are forward ones alone, so less is lost where the products rejoin. Surfaces, chains and routes of several steps aren't counted, and can be far faster. Against 5 measured rates of silanes' and aluminium alkyls' eliminations at high pressure, the rates were off by a mean factor of 18.1 in ωB97M-V, 19.8 in PBE0-D3(BJ) and 86.0 in r²SCAN-D4. As free-energy barriers, in ωB97M-V, 8 differences between them of over 0.2 eV (0.68 on average) were 29% off, and 100% had the right sign. So ωB97M-V missed our pass mark (tenfold, with differences under 50% off and 85% right in sign). No transition metal's rate was checked, nor the slowing at low pressure. These rates aren't in the simulation.", "Ir(EtCp)(cod)": {"fastest_at_400_°C": "Ir(EtCp)(cod) → Ir(cyclo[C(CH2)CHCHCHCH])(cod) + CH3", "doubts": ["A cyclic diene can pass its hydrogens to the metal and on to another ligand, or lose them as H2, in several steps, which the total lacks."], "log10 of a ceiling on the calculated channels' forward rate per second at 200, 300 and 400 °C": {"ωB97M-V": [-18.6, -12.0, -7.3], "PBE0-D3(BJ)": [-16.9, -10.6, -6.1], "r²SCAN-D4": [-13.4, -7.7, -3.7], "ωB97M(2)": [-18.9, -12.2, -7.5]}}, "H2": {"fastest_at_400_°C": "H2 → 2 H", "log10 of a ceiling on the calculated channels' forward rate per second at 200, 300 and 400 °C": {"ωB97M-V": [-39.8, -31.6, -25.8], "PBE0-D3(BJ)": [-38.0, -30.1, -24.5], "r²SCAN-D4": [-39.4, -31.3, -25.6], "ωB97M(2)": [-39.8, -31.6, -25.8], "CCSD(T)": [-40.2, -31.9, -26.1]}}}}, "simulated_growth": {"about": "Simulated every 25 °C. Growth is the metal's atoms a nm² in the last cycle, and counts from 0.15. It's unlimited, as in chemical vapour deposition, if it's over 30 or if a dose of the precursor by itself still deposits over a quarter as much after 200 to 1,900 s of it, on the shared steps, which lack any traps or routes that this cycle's add. That deposit may then still be changing, by tenfold or more. What one reactant deposits otherwise is named at about that share, and etching is a net loss of the metal. Such rates assume an endless supply of gas. Self-limited growth needn't be saturated, since the cycle may clear the residues that stop a reactant by itself. A window is where growth is self-limited, the metal's share of the deposit is within 9 at.% of the film's, the precursor doesn't go on depositing with its residues, and no foreign solid is named. One is named only if it's favoured at the end of every dose (in unlimited growth, of the precursor's), among the elements and the incomplete set of compounds, nearly all binary, that were calculated. The face also has to hold over one atom a nm² of each of its foreign elements, even if only in whole ligands, so a solid may be favoured within a window too. Of several, the one that gains most for each of its atoms is named, though another may be more stable. All four functionals put every checked deposition from a halide, a carbonyl or RuO4 too far uphill, by about half of its enthalpy's mean size, so a lack of growth, or etching, may be false even where they agree.", "doubt": "The precursor's carbon has no sink in the model's main runs, so any that stays shuts the face, and limits the growth by assumption. A lack of deposition by the precursor alone, or a window's upper end, is therefore no sign that it's stable. In the other limit, if its carbon can also become graphite with no barrier, which may be too easy, the precursor alone first goes on depositing at 350 °C in rev-vdW-DF2. Only bare C atoms and chains become graphite, so any other fragments can jam the face, and delay that by over 100 K.", "rev-vdW-DF2": {"outcomes": {"50 to 150 °C": "no growth of Ir", "175 to 300 °C": "no growth of Ir, with solid C favoured", "325 to 650 °C": "self-limited growth, with solid C favoured"}, "°C": [100, 150, 200, 250, 300, 350, 400], "Ir in a cycle": [0, 0, 0, 0.011, 0.05, 0.37], "Ir from the precursor alone, with no sink for its carbon": [0, 0, 0, 0, 0, 0, 0], "Ir from the precursor alone, if its residues can form solids, and its carbon graphite, with no barrier": [0, 0, 0, 0, 0, 0.86, 2.1], "C left in broken ligands by its first dose": [12, 14, 20, 20, 20, 20, 19], "at_300_°C_where_the_cycles_give_no_growth": {"left_on_each_nm2": {"CCHCHC*": 4.1, "C*": 0.15}, "most_limiting_step": "CH3* + H* → CH4*, in the dose and purge of H2. Its barrier on the bare face is 0.71 eV. Made ten times faster both ways, it raises the growth a few cycles later from 0.05 to 0.23, the most of 34 tried that pile up no residue. Over the last 20 of 200 more cycles the mean growth is 0.23 with that haste, and 0.05 without."}}, "r²SCAN+rVV10": {"outcomes": {"50 to 125 °C": "no growth of Ir", "150 to 225 °C": "no growth of Ir, with solid C favoured", "250 to 325 °C": "no growth of Ir", "350 to 650 °C": "self-limited growth"}, "°C": [100, 150, 200, 250, 300, 350, 400], "Ir in a cycle": [0, 0, 0, 0, 0.036, 0.65, 1.3], "Ir from the precursor alone, with no sink for its carbon": [0, 0.015, 0, 0, 0, 0, 0], "Ir from the precursor alone, if its residues can form solids, and its carbon graphite, with no barrier": [0, 0.015, 0, 0, 0, 0, 0], "C left in broken ligands by its first dose": [12, 12, 19, 21, 21, 21, 20], "at_325_°C_where_the_cycles_give_no_growth": {"left_on_each_nm2": {"CCHCHC*": 3.7, "C*": 0.35, "Ir(cyclo[CCH2CH2CHCHCH2CH2CH])*": 0.14}, "most_limiting_step": "CCHCHC* → CHCHC* + C*, in the dose and purge of H2. Its barrier on the bare face is 1.69 eV. Made ten times faster both ways, it raises the growth a few cycles later from 0.13 to 0.57, the most of 32 tried that pile up no residue. Over the last 20 of 200 more cycles the mean growth is 0.53 with that haste, and 0.13 without."}}, "optB88-vdW": {"outcomes": {"50 to 100 °C": "no growth of Ir", "125 to 275 °C": "no growth of Ir, with solid C favoured", "300 to 650 °C": "self-limited growth, with solid C favoured"}, "°C": [100, 150, 200, 250, 300, 350, 400], "Ir in a cycle": [0.0076, 0, 0, 0.048, 0.35, 0.95, 1.2], "Ir from the precursor alone, with no sink for its carbon": [0, 0, 0, 0, 0, 0, 0], "Ir from the precursor alone, if its residues can form solids, and its carbon graphite, with no barrier": [0, 0, 0, 0, 0, 1.4, 1.9], "C left in broken ligands by its first dose": [11, 15, 21, 21, 21, 21, 20], "at_275_°C_where_the_cycles_give_no_growth": {"left_on_each_nm2": {"CCHCHC*": 2.5, "CCHCHCCHC*": 0.44, "CCH2CH2CCCHCHC*": 0.34, "C*": 0.27}, "most_limiting_step": "CH3* + H* → CH4*, in the dose and purge of H2. Its barrier on the bare face is 0.77 eV. Made ten times faster both ways, it raises the growth a few cycles later from 0.15 to 0.34, the most of 26 tried that pile up no residue. Over the last 20 of 200 more cycles the mean growth is 0.34 with that haste, and 0.15 without."}}, "RPBE": {"outcomes": {"50 to 650 °C": "no growth of Ir"}, "°C": [100, 150, 200, 250, 300, 350, 400], "Ir in a cycle": [0, 0, 0, 0, 0, 0, 0], "Ir from the precursor alone, with no sink for its carbon": [0, 0, 0, 0, 0, 0, 0], "Ir from the precursor alone, if its residues can form solids, and its carbon graphite, with no barrier": [0, 0, 0, 0, 0, 0, 0], "C left in broken ligands by its first dose": [0, 0, 0, 0, 0, 0, 0], "at_400_°C_where_the_cycles_give_no_growth": {"left_on_each_nm2": {}}}, "rev-vdW-DF2, if every adsorbate crowds every other": {"50 to 125 °C": "no growth of Ir", "150 to 350 °C": "no growth of Ir, with solid C favoured", "375 to 650 °C": "self-limited growth, with solid C favoured"}}, "one_simulated_cycle": {"about": "Cycle 10 of rev-vdW-DF2's simulation at 375 °C, on each nm². Only the largest amounts are given.", "doses": [{"dose": "Ir(EtCp)(cod)", "gases_given_off_less_taken_up": {"H2(g)": 4.3, "Ir(EtCp)(cod)(g)": -0.71}, "left_after_its_purge": {"CCHCHCCHC*": 1.7, "CCHCHC*": 1.5, "CCHCHC(C)CHC*": 0.47}}, {"dose": "H2", "gases_given_off_less_taken_up": {"H2(g)": -16, "CH4(g)": 8.2, "C2H4(g)": 1.2}, "left_after_its_purge": {"C*": 2.4, "CCHCHC*": 1.4, "CCHCHC(C)CHC*": 0.065}}]}, "simulated_window_up_to_400_°C": {"rev-vdW-DF2": "none", "r²SCAN+rVV10": "350 to 400 °C", "optB88-vdW": "none", "RPBE": "none", "agreement": "The functionals disagree on whether there is one.", "rev-vdW-DF2, if every adsorbate crowds every other": "none", "what the precursor's own deposition leaves of each window if its carbon can also become graphite with no barrier": {"r²SCAN+rVV10": "350 to 400 °C"}, "self-limited growth, without the window's other conditions": {"rev-vdW-DF2": "325 to 400 °C", "r²SCAN+rVV10": "350 to 400 °C", "optB88-vdW": "300 to 400 °C", "RPBE": "none"}}}